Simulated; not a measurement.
{"formula": "NiFe2O4", "space_group": "Imma", "property": "the optical frequencies, with the atoms that move in each", "method": {"name": "lattice dynamics at Γ, starting from the crystal as relaxed in LAK", "program": "VASP 6.6.1", "run_in": "LAK", "as_run": ["VASP calculated the vibrations at Γ from displacements in LAK, for the relaxed crystal, in its magnetic order."], "in_general": "The harmonic frequencies at the zone centre of the primitive cell are calculated in the ground state's own method and magnetic order, for a metal or an insulator. They leave out the longitudinal shift, anharmonicity and the rest of the zone, so they can't show that a crystal is stable. Against 15 or more crystals' measurements, r²SCAN's and HSE06's highest frequency was typically 2 or 3% off, more if soft. Our DFT code gives the force constants, or VASP the forces on displaced atoms, from which our own scripts take them. The scripts impose the crystal's symmetry and the acoustic sum rule, and find the modes.", "caveats": ["The real crystal is a cubic inverse spinel, with Ni and Fe mixed on the octahedral sites. This is an ordered model of it, in Imma, whose a and b axes lie at 45° to the cube's."]}, "notes": ["VASP calculated the vibrations at Γ from displacements in LAK, for the relaxed crystal, in its magnetic order."], "values": {"lowest_optical_vibration_at_Γ_in_cm⁻¹": 139, "highest_vibration_at_Γ_without_the_longitudinal_shift_in_cm⁻¹": 678}, "structure": {"cell": {"a": 5.95, "b": 5.945, "c": 8.369}, "sites": [["Ni", "4a", 0, 0, 0], ["Fe", "4c", 0.25, 0.25, 0.25], ["Fe", "4e", 0, 0.25, 0.6213], ["O", "8h", 0, 0.0141, 0.2488], ["O", "8i", 0.2415, 0.25, 0.0099]], "relaxed_in": "LAK", "starting_structure": "a calculated one from the Materials Project"}, "notes_on_the_results": {"notes": ["Optical vibrations at Γ in cm⁻¹, each with the element that has the largest share of its kinetic energy: 139 (81% Fe), 142 (69% Fe), 156 (70% Ni), 158 (92% Fe), 179 (54% Ni), 201 (53% Fe), 206 (74% Ni), 211 (78% Fe), 212 (77% Fe), 217 (59% Ni), 217 (78% Fe), 303 (99% O), 306 (74% O), 307 (100% O), 319 (100% O), 327 (98% O), 335 (100% O), 338 (72% Fe), 339 (54% Fe), 339 (50% Ni), 353 (56% O), 355 (75% O), 362 (79% Fe), 377 (89% O), 394 (84% O), 395 (81% O), 460 (87% O), 467 (99% O), 468 (87% O), 470 (99% O), 478 (87% O), 521 (86% O), 546 (87% O), 549 (91% O), 566 (86% O), 570 (91% O), 592 (91% O), 664 (98% O), 678 (100% O). In a polar crystal these are the transverse frequencies.", "Each element's frequency in cm⁻¹, if one of its atoms moved in every primitive cell, all in step, with the other atoms held, as a root mean square over sites and directions: Ni 244, Fe 273 and O 446. The root mean square of all the frequencies at Γ, with the three acoustic ones as zero, is 379 cm⁻¹."]}, "run_times": {"this_calculation": ["VASP, LAK forces in one displaced cell for Γ phonons, 20 runs (14 atoms, 144 k-points, spin-polarised): 9.8 to 37 min each on 16 vCPUs (AMD EPYC), summing to 6.9 h."]}}